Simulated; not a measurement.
{"series": "Mo(110) | about 7.5 F atoms per nm² | another conductor", "what_changes": "that conductor, and with it the match of the lattices", "about": "These values are gathered from the members' own records, and the series may have further members that aren't given here. A pair of members is compared in the methods that have both. The methods disagree on it if two put it in opposite orders, each by more than any stated margin, and it's otherwise too close to tell if one is within that margin. Signs are counted likewise. A percentage is null where the mean size is within the margin. Agreement between methods doesn't show that they're right.", "quantities": [{"quantity": "the specific resistance at 300 K, in fΩ m²", "methods_and_checks": ["Landauer transmission at zero bias between perfect leads, by plane-wave DFT, with every method on one structure. The value is 1/G − (1/G₁ + 1/G₂)/2, where G₁ and G₂ are the ballistic conductances of the two leads alone. A join with foreign atoms is in the lowest form that was found with the conductors' faces free to rearrange, and not as a process would leave it. Leads of one conductor are aligned or twinned, so their clean join has no ordinary grain boundary and little or no resistance, whereas two conductors' has its own. Its values can differ twofold between nearly tied forms, or between repeats. This method missed its lab check. On sharp joins of 27 pairs of elemental metals, the main method differed from the resistances measured in cold, mostly sputtered multilayers by a factor of 1.8 on average, with 16 too high, and several off by over threefold. A magnet counted by a quarter of the sum of its two spins' resistances. Without the 4 pairs that mix most in those samples the mean factor was 1.6. Where two pairs' measurements differ by over 75%, it ordered them rightly 83% of the time. Through a layer of h-BN it was many orders of magnitude under the one measurement, whose transferred sheet may not have been in clean contact. We found no usable measurement for a conducting liner, a residue or a compound's join."], "members": [{"member": "Cu(111)", "note": "It has 7.8 per nm². 11:14 cells of Mo:Cu, with their closest rows 4° apart and strains of up to 1.7%. From the bottom up, the repeat's layers of atoms around the F are 11 Mo / 11 Mo / 7 Cu + 6 F (over 0.7 Å) / 14 Cu, with 2.2, 1.9 and 2.3 Å between their mean heights. The plane there that the fewest bonds between the leads' atoms cross has 57% as many as in the lower crystal, counting a bond as fading from 2.77 to 3.09 Å. Other forms, in r²SCAN: 2.02 (0.01 J/m² higher) and 1.94 (0.01 J/m² higher).", "r²SCAN": 1.97, "PBEsol": 1.86, "LAK": 2.05}, {"member": "C54 TiSi2(001)", "note": "It has 7.7 per nm². 4:11 cells of TiSi2:Mo, with their closest rows 13° apart and strains of up to 2.0%. From the bottom up, the repeat's layers of atoms around the F are 8 Si + 4 Ti / 8 Si + 4 Ti / 6 F + 4 Si + 3 Ti (over 1.3 Å) / 6 Si + 3 Mo + 2 Ti (over 0.8 Å) / 11 Mo, with 2.1, 2.4, 2.1 and 2.2 Å between their mean heights. The plane there that the fewest bonds between the leads' atoms cross has 57% as many as in the lower crystal, counting a bond as fading from 2.8 to 3.12 Å. Other forms, in r²SCAN: 3.82 (0.03 J/m² higher) and 3.2 (0.04 J/m² higher).", "r²SCAN": 3.97, "PBEsol": 3.77, "LAK": 4.1}, {"member": "Mo(110)", "note": "It has 7.1 per nm². From the bottom up, the repeat's layers of atoms around the F are 8 Mo / 6 Mo + 4 F / 8 Mo, with 2.3 and 2.3 Å between their mean heights. The plane there that the fewest bonds between the leads' atoms cross has 69% as many as in the lower crystal, counting a bond as fading from 2.81 to 3.14 Å. Other forms, in r²SCAN: 0.729 (0.10 J/m² higher) and 0.788 (0.10 J/m² higher).", "r²SCAN": 0.757, "PBEsol": 0.71, "LAK": 0.813}, {"member": "NiAl(110)", "note": "It has 7.5 per nm². 9:6 cells of Mo:NiAl, with their closest rows 16° apart and strains of up to 2.5%. From the bottom up, the repeat's layers of atoms around the F are 9 Mo / 9 Mo / 4 Al + 4 Ni + 2 F + 1 Mo (over 1.3 Å) / 4 Al + 4 Ni + 3 F (over 1.0 Å) / 6 Al + 6 Ni / 6 Al + 6 Ni, with 2.1, 2.2, 2.0, 2.2 and 2.1 Å between their mean heights. The plane there that the fewest bonds between the leads' atoms cross has 85% as many as in the lower crystal, counting a bond as fading from 2.79 to 3.12 Å. Other forms, in r²SCAN: 2.06 (0.02 J/m² higher) and 2.27 (0.10 J/m² higher).", "r²SCAN": 2.4, "PBEsol": 2.25, "LAK": 2.56}, {"member": "Ru(0001)", "note": "It has 7.2 per nm². 14:15 cells of Mo:Ru, with their closest rows 11° apart and strains of up to 1.4%. From the bottom up, the repeat's layers of atoms around the F are 14 Mo / 14 Mo / 1 F / 9 Mo + 6 F / 15 Ru / 15 Ru, with 2.2, 1.2, 1.0, 2.3 and 2.1 Å between their mean heights. The plane there that the fewest bonds between the leads' atoms cross has 62% as many as in the lower crystal, counting a bond as fading from 2.77 to 3.1 Å. Other forms, in r²SCAN: 1.1 (0.01 J/m² higher) and 1.14 (0.01 J/m² higher).", "r²SCAN": 1.14, "PBEsol": 1.09, "LAK": 1.19}, {"member": "W(110)", "note": "It has 7.1 per nm². 8:8 cells of Mo:W, with their closest rows 0° apart and strains of up to 0.3%. From the bottom up, the repeat's layers of atoms around the F are 8 Mo / 8 Mo / 2 F / 6 Mo + 2 F / 8 W / 8 W, with 2.2, 1.3, 1.2, 2.2 and 2.2 Å between their mean heights. The plane there that the fewest bonds between the leads' atoms cross has 67% as many as in the lower crystal, counting a bond as fading from 2.82 to 3.15 Å. Other forms, in r²SCAN: 1.23 (0.02 J/m² higher) and 1.12 (0.04 J/m² higher).", "r²SCAN": 1.28, "PBEsol": 1.14, "LAK": 1.47, "PBEsol+SOC": 1.29}], "agreement": {"margin": 0.02, "all methods": {"on_each_member's_sign": {"agree": 6, "disagree": 0}, "on_each_pair's_order": {"agree": 15, "disagree": 0}}, "PBEsol against r²SCAN": {"on_each_member's_sign": {"agree": 6, "disagree": 0}, "on_each_pair's_order": {"agree": 15, "disagree": 0}, "mean_difference": -0.116, "mean_absolute_difference_as_percent_of_the_mean_size": 6.1, "mean_absolute_difference_in_changes_between_members_as_percent_of_their_mean_size": 5.3}, "LAK against r²SCAN": {"on_each_member's_sign": {"agree": 6, "disagree": 0}, "on_each_pair's_order": {"agree": 15, "disagree": 0}, "mean_difference": 0.111, "mean_absolute_difference_as_percent_of_the_mean_size": 5.8, "mean_absolute_difference_in_changes_between_members_as_percent_of_their_mean_size": 5.2}}}, {"quantity": "the least work of separation that was found, with the foreign atoms free to take either face, in J/m²", "methods_and_checks": ["Plane-wave DFT, at 0 K, with the other methods as single points. A join with foreign atoms is in the lowest form that was found with the conductors' faces free to rearrange, and not as a process would leave it. Leads of one conductor are aligned or twinned, so their clean join has no ordinary grain boundary and little or no resistance, whereas two conductors' has its own. Its values can differ twofold between nearly tied forms, or between repeats. The work of separation is the least that was found for a cut at the join, with the foreign atoms free to take any place on either face, so a fast crack may need more. The leads' atoms only relax after each such move, though that can rebuild a face. None comes from or goes to the bulk on parting, so the faces keep any vacancies of the join. Works of adhesion missed our lab check, on 12 similar pairs, nearly all with Cu. Clean cells at 0 K differed from the measurements, most of which were made hot, by 99% of their size on average (10 too high)."], "members": [{"member": "Cu(111)", "note": "It has 7.8 per nm². 11:14 cells of Mo:Cu, with their closest rows 4° apart and strains of up to 1.7%. From the bottom up, the repeat's layers of atoms around the F are 11 Mo / 11 Mo / 7 Cu + 6 F (over 0.7 Å) / 14 Cu, with 2.2, 1.9 and 2.3 Å between their mean heights. The plane there that the fewest bonds between the leads' atoms cross has 57% as many as in the lower crystal, counting a bond as fading from 2.77 to 3.09 Å.", "r²SCAN": 1.74, "PBEsol": 1.78, "RPBE": 1.06}, {"member": "C54 TiSi2(001)", "note": "It has 7.7 per nm². 4:11 cells of TiSi2:Mo, with their closest rows 13° apart and strains of up to 2.0%. From the bottom up, the repeat's layers of atoms around the F are 8 Si + 4 Ti / 8 Si + 4 Ti / 6 F + 4 Si + 3 Ti (over 1.3 Å) / 6 Si + 3 Mo + 2 Ti (over 0.8 Å) / 11 Mo, with 2.1, 2.4, 2.1 and 2.2 Å between their mean heights. The plane there that the fewest bonds between the leads' atoms cross has 57% as many as in the lower crystal, counting a bond as fading from 2.8 to 3.12 Å. On parting, 2 Si of the leads moved by over 1 Å (up to 1.3), and the work includes whatever that rebuilding gains.", "r²SCAN": 1.47, "PBEsol": 1.7, "RPBE": 0.92}, {"member": "Mo(110)", "note": "It has 7.1 per nm². From the bottom up, the repeat's layers of atoms around the F are 8 Mo / 6 Mo + 4 F / 8 Mo, with 2.3 and 2.3 Å between their mean heights. The plane there that the fewest bonds between the leads' atoms cross has 69% as many as in the lower crystal, counting a bond as fading from 2.81 to 3.14 Å.", "r²SCAN": 2.44, "PBEsol": 2.57, "RPBE": 1.62}, {"member": "NiAl(110)", "note": "It has 7.5 per nm². 9:6 cells of Mo:NiAl, with their closest rows 16° apart and strains of up to 2.5%. From the bottom up, the repeat's layers of atoms around the F are 9 Mo / 9 Mo / 4 Al + 4 Ni + 2 F + 1 Mo (over 1.3 Å) / 4 Al + 4 Ni + 3 F (over 1.0 Å) / 6 Al + 6 Ni / 6 Al + 6 Ni, with 2.1, 2.2, 2.0, 2.2 and 2.1 Å between their mean heights. The plane there that the fewest bonds between the leads' atoms cross has 85% as many as in the lower crystal, counting a bond as fading from 2.79 to 3.12 Å. On parting, 6 Al + 6 Ni of the leads moved by over 1 Å (up to 1.9), and the work includes whatever that rebuilding gains.", "r²SCAN": 1.73, "PBEsol": 1.76, "RPBE": 1.03}, {"member": "Ru(0001)", "note": "It has 7.2 per nm². 14:15 cells of Mo:Ru, with their closest rows 11° apart and strains of up to 1.4%. From the bottom up, the repeat's layers of atoms around the F are 14 Mo / 14 Mo / 1 F / 9 Mo + 6 F / 15 Ru / 15 Ru, with 2.2, 1.2, 1.0, 2.3 and 2.1 Å between their mean heights. The plane there that the fewest bonds between the leads' atoms cross has 62% as many as in the lower crystal, counting a bond as fading from 2.77 to 3.1 Å. On parting, 3 Mo of the leads moved by over 1 Å (up to 1.7), and the work includes whatever that rebuilding gains.", "r²SCAN": 2.53, "PBEsol": 2.61, "RPBE": 1.8}, {"member": "W(110)", "note": "It has 7.1 per nm². 8:8 cells of Mo:W, with their closest rows 0° apart and strains of up to 0.3%. From the bottom up, the repeat's layers of atoms around the F are 8 Mo / 8 Mo / 2 F / 6 Mo + 2 F / 8 W / 8 W, with 2.2, 1.3, 1.2, 2.2 and 2.2 Å between their mean heights. The plane there that the fewest bonds between the leads' atoms cross has 67% as many as in the lower crystal, counting a bond as fading from 2.82 to 3.15 Å.", "r²SCAN": 2.34, "PBEsol": 2.48, "RPBE": 1.52}], "agreement": {"margin": 0.05, "all methods": {"on_each_member's_sign": {"agree": 6, "disagree": 0}, "on_each_pair's_order": {"agree": 13, "disagree": 0, "too_close_to_tell": 2}}, "PBEsol against r²SCAN": {"on_each_member's_sign": {"agree": 6, "disagree": 0}, "on_each_pair's_order": {"agree": 13, "disagree": 0, "too_close_to_tell": 2}, "mean_difference": 0.108, "mean_absolute_difference_as_percent_of_the_mean_size": 5.3, "mean_absolute_difference_in_changes_between_members_as_percent_of_their_mean_size": 16.8}, "RPBE against r²SCAN": {"on_each_member's_sign": {"agree": 6, "disagree": 0}, "on_each_pair's_order": {"agree": 14, "disagree": 0, "too_close_to_tell": 1}, "mean_difference": -0.717, "mean_absolute_difference_as_percent_of_the_mean_size": 35.1, "mean_absolute_difference_in_changes_between_members_as_percent_of_their_mean_size": 22.4}}}]}